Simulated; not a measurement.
{"film": "amorphous SiOₓ with x = 1.75", "guest": "Ta", "charge": "0", "method": "Plane-wave PAW DFT in our DFT code, at Γ, in fixed periodic cells with one added atom of the guest. Many starts were proposed by a learned potential, and r²SCAN found every structure here, with a cutoff of 330 eV, coarse grids and a held total spin. Energies are single points at those structures, with a free spin and the program's search for lower electronic states, in r²SCAN, r²SCAN+rVV10 and PBEsol at 570 eV, and in HSE06 and DD-PBE0 at 510 eV. (The cutoffs are smooth, and the program's warnings quote their upper ends, 10% higher.) Another method may prefer another site, spin or path than r²SCAN's. DD-PBE0 is PBE0 with 1/ε∞ of exact exchange, here 0.43. A full shell with a wide gap was tested for a magnetic state only in r²SCAN. There is no spin–orbit coupling, and no thermal or zero-point term. A cell's highest filled and lowest empty Kohn–Sham levels are given where they lie at the guest, shifted for its images, which can put them outside the gap.", "cells": "The film is modelled by 5 periodic cells, with no surface, which were chosen from 12 for a low energy and a wide gap. Each was built from chosen groups, with no dangling bond, by Wooten, Winer and Weaire's bond switching on our own rough springs, at a chosen 2.2 g/cm³, so its chemistry is assumed, and a deposited film has more defects. The learned potential PET-MAD-S 1.6 then relaxed each, with or without a brief anneal, and kept whichever of 30 or more local disturbances lowered it, and r²SCAN+rVV10 relaxed it to zero stress. This record uses 2 of them.", "check_against_measurements": "This film and charge haven't been checked. In the method's main check, which it missed, singly charged ions' barriers in SiO₂ and As₂Se₃ were about a quarter too low. Six looser comparisons were from 56% too low to 31% too high, and four disputed or doubtful measurements were missed by factors of 2 to 9.", "known_errors": "Cells' barriers scatter by a median 21% of their mean. A missed chain leaves a barrier too high, and a missed site too low. Searched twice as hard from another seed, 11 barriers under 2.8 eV moved by a mean of 7% (37% at worst). Higher ones are usually too high: 11 moved by a mean of 12% (39% at worst), mostly downwards. The RPA, at r²SCAN's structures, differed from 113 full shells' barriers by a mean of 4%, and VASP's r²SCAN from 14 barriers by 1%. In cells four times as large, 9 barriers at charge +1 moved by a mean of 1.4%, and 3 other saddles weren't found again. Real films have rarer and deeper traps, and other defects, than a few small cells do.", "film_alone": {"atoms_in_a_cell": {"Si": 40, "O": 70}, "density_g_per_cm3": 2.28, "r²SCAN_permittivity_at_Γ_as_a_median_of_three_cells": {"static": 4.16, "optical": 2.35}, "gap_at_Γ_eV": {"r²SCAN": 4.88, "r²SCAN+rVV10": 4.83, "PBEsol": 4.38, "HSE06": 5.78, "DD-PBE0": 8.06}}, "definitions": "A cell's barrier is the highest top on the lowest chain of hops found that takes the guest from its lowest site to a site at least 10 Å away, and counts from the lowest site. The search, in r²SCAN, pulled the guest from the low sites in many directions, ran elastic bands between some of them, converged the saddles that mattered, and relaxed to both sides of each. The other methods were run only at the first site and r²SCAN's one or two highest tops, so they can miss their own highest. It's that atom's own barrier, with no field and no other defect. The charge is the whole cell's, and the barrier has no correction for its images. The film's strain energy is that of its atoms as they stand, with the guest taken away, over the untouched film. Its lasting change compares the last site with the first, each emptied and relaxed. Two of the film's atoms count as bonded up to 0.33 Å over their covalent radii's sum, unless both are Si, Ge, B or P and they share two or more N, O or C neighbours. A bond is listed as broken or made only if their distance also changes by over 0.5 Å, and a metal's contacts with metals, Si or Ge aren't listed.", "this_charge's_mean_energy_over_the_stablest_at_mid-gap_eV": {"r²SCAN": 0.0, "HSE06": 0.0}, "mean_barrier_eV": {"r²SCAN": 3.38, "r²SCAN+rVV10": 3.3, "PBEsol": 3.13, "HSE06": 3.51, "DD-PBE0": 3.68}, "methods_spread_percent_of_r²SCAN's": 16, "methods_agree_on_the_cells'_order": false, "rates": {"about": "log₁₀ of the rate a second of such a move, from each method's mean barrier, with an assumed prefactor of 10¹³ a second, no field, and the film and the charge unchanged. An error of 0.2 eV is 1.5 powers of ten at 400 °C.", "100 °C": {"r²SCAN": -32.7, "r²SCAN+rVV10": -31.6, "PBEsol": -29.3, "HSE06": -34.4, "DD-PBE0": -36.7, "r²SCAN's_slowest_and_fastest_cells": [-33.0, -32.3]}, "400 °C": {"r²SCAN": -12.3, "r²SCAN+rVV10": -11.7, "PBEsol": -10.4, "HSE06": -13.3, "DD-PBE0": -14.6, "r²SCAN's_slowest_and_fastest_cells": [-12.5, -12.1]}}, "by_cell": {"cell 1": {"search": "6 paths that a learned potential proposed, 710 pulls (262 of them drawing together atoms of the film that had lost a bond) and 28 bands met 423 sites and 67 converged saddles, in 32,221 force calls, of which the last 2,490 gained little or nothing.", "barrier_eV": {"r²SCAN": 3.41, "r²SCAN+rVV10": 3.32, "PBEsol": 2.92, "HSE06": 3.52, "DD-PBE0": 3.72}, "r²SCAN": {"lowest_site": {"film's_bonds_changed": {"broken": {"Si–O": 3}, "made": {"Si–Si": 1}}, "neighbours_Å": "O 1.73, O 1.91, O 2.29, Si 2.52, O 2.96", "cell's_moment_μB": 1.0, "guest's_Hirshfeld_moment_μB": 0.78, "highest_filled_level": {"over_the_film's_valence_edge_eV": 2.22, "share_on_the_guest": 0.63}, "lowest_empty_level": {"over_the_film's_valence_edge_eV": 3.99, "share_on_the_guest": 0.5}, "film's_strain_energy_eV": 12.85, "atoms_within_3.6_Å_of_the_guest_xyz": "O 1.22 0.87 -0.87; O -0.20 -1.88 -0.27; O -1.54 0.83 1.48; Si -2.06 0.73 -1.26; O -0.37 2.88 0.58; Si -1.87 2.23 0.51; Si -0.22 -3.33 -0.94; O 0.87 -1.90 2.84; O 2.86 -1.67 -1.19"}, "highest_top": {"distance_from_the_lowest_site_Å": 9.9, "film's_bonds_changed_since_then": {"broken": {"Si–Si": 1, "Si–O": 1}, "made": {"Si–Si": 1, "Si–O": 3}}, "neighbours_Å": "O 1.83, O 2.23, O 2.25, O 2.26, O 2.68", "cell's_moment_μB": 1.0, "guest's_Hirshfeld_moment_μB": 0.7, "highest_filled_level": {"over_the_film's_valence_edge_eV": 2.19, "share_on_the_guest": 0.46}, "lowest_empty_level": {"over_the_film's_valence_edge_eV": 3.92, "share_on_the_guest": 0.5}, "film's_strain_energy_eV": 8.68, "atoms_within_3.6_Å_of_the_guest_xyz": "O -1.04 -0.62 1.37; O 1.46 -1.51 0.75; O 1.03 1.94 0.45; O -0.35 1.63 -1.53; O 2.50 -0.06 -0.95; Si 0.58 1.59 2.08; Si -1.82 0.79 -1.85; O -2.68 1.11 -0.50; Si 0.84 2.67 -1.02; Si 2.40 -1.69 -0.64; Si -1.67 0.86 2.45; O 1.65 0.41 2.63; Si 2.05 -1.12 2.29; O -1.43 -2.77 -1.15; O 1.51 -2.45 -1.75; O -2.08 -0.60 -2.69; Si -3.33 0.49 0.87"}, "hops": [{"top_eV": 3.14, "neighbours_at_the_top_Å": "O 1.97, Si 2.29, O 2.38, Si 2.54", "next_site_eV": 0.11, "neighbours_there_Å": "O 1.88, O 1.92, Si 2.37, Si 2.44", "guest_moves_Å": 3.3, "film's_largest_move_Å": 3.0, "lesser_sites_passed": 10}, {"top_eV": 2.25, "neighbours_at_the_top_Å": "O 1.94, Si 2.34, Si 2.35, O 2.39, O 2.48, O 2.70, O 2.81", "next_site_eV": 0.45, "neighbours_there_Å": "O 1.95, O 1.98, Si 2.37, Si 2.38, O 2.61, O 2.69", "guest_moves_Å": 1.6, "film's_largest_move_Å": 1.3}, {"top_eV": 3.22, "neighbours_at_the_top_Å": "O 1.98, O 2.32, Si 2.37, O 2.39, Si 2.41, O 2.70", "next_site_eV": 0.97, "neighbours_there_Å": "O 1.91, O 1.92, O 2.41, Si 2.52, Si 2.55", "guest_moves_Å": 1.3, "film's_largest_move_Å": 2.5, "lesser_sites_passed": 5}, {"top_eV": 3.0, "neighbours_at_the_top_Å": "O 2.20, O 2.24, O 2.35, Si 2.40, O 2.49", "next_site_eV": 1.13, "neighbours_there_Å": "O 1.95, O 1.99, O 2.37, Si 2.38, O 2.60, Si 2.67, Si 2.81", "guest_moves_Å": 3.8, "film's_largest_move_Å": 1.9, "lesser_sites_passed": 7}, {"top_eV": 2.82, "neighbours_at_the_top_Å": "O 1.93, O 2.23, Si 2.46, O 2.80, O 2.93", "next_site_eV": 0.53, "neighbours_there_Å": "O 1.71, O 2.46, Si 2.54, Si 2.60, O 2.74, O 2.77", "guest_moves_Å": 5.4, "film's_largest_move_Å": 2.2, "lesser_sites_passed": 12}, {"top_eV": 3.41, "top_is": "the highest point of a pull or a band, as no saddle converged", "neighbours_at_the_top_Å": "O 1.83, O 2.23, O 2.25, O 2.26, O 2.68", "next_site_eV": 2.87, "neighbours_there_Å": "O 1.74, O 2.00, O 2.34, O 2.35, Si 2.51", "guest_moves_Å": 3.3, "film's_largest_move_Å": 3.2}], "film's_bonds_changed_at_the_end": {"broken": {"Si–O": 3, "Si–Si": 1}, "made": {"Si–Si": 1, "Si–O": 3}}, "lasting_change_in_the_film_eV": 0.0}}, "cell 2": {"search": "9 paths that a learned potential proposed, 293 pulls (111 of them drawing together atoms of the film that had lost a bond) and 14 bands met 202 sites and 44 converged saddles, in 13,929 force calls, of which the last 7,605 gained little or nothing.", "barrier_eV": {"r²SCAN": 3.35, "r²SCAN+rVV10": 3.27, "PBEsol": 3.35, "HSE06": 3.5, "DD-PBE0": 3.64}, "r²SCAN": {"lowest_site": {"film's_bonds_changed": {"broken": {"Si–O": 3}, "made": {"Si–O": 1}}, "neighbours_Å": "O 1.90, O 1.91, O 1.94, Si 2.56, Si 2.61", "cell's_moment_μB": 1.0, "guest's_Hirshfeld_moment_μB": 0.27, "highest_filled_level": {"over_the_film's_valence_edge_eV": 2.05, "share_on_the_guest": 0.27}, "lowest_empty_level": {"over_the_film's_valence_edge_eV": 3.26, "share_on_the_guest": 0.3}, "film's_strain_energy_eV": 14.58, "atoms_within_3.6_Å_of_the_guest_xyz": "O 0.27 0.70 1.75; O 1.48 -0.04 -1.21; O -0.46 -1.88 -0.20; Si -0.66 2.08 -1.33; Si -2.57 0.42 -0.15; Si -1.26 -2.90 0.74; Si -0.21 1.96 2.71; Si 1.91 -0.26 -2.74; O -2.60 1.83 -1.20"}, "highest_top": {"distance_from_the_lowest_site_Å": 7.2, "film's_bonds_changed_since_then": {"broken": {"Si–O": 2}, "made": {"Si–O": 3}}, "neighbours_Å": "O 1.93, O 2.20, O 2.31, O 2.34, O 2.37", "cell's_moment_μB": 3.0, "guest's_Hirshfeld_moment_μB": 2.05, "highest_filled_level": {"over_the_film's_valence_edge_eV": 2.5, "share_on_the_guest": 0.61}, "lowest_empty_level": {"over_the_film's_valence_edge_eV": 3.7, "share_on_the_guest": 0.58}, "film's_strain_energy_eV": 8.58, "atoms_within_3.6_Å_of_the_guest_xyz": "O 1.21 -0.31 1.47; O 0.69 -1.90 -0.88; O -1.52 0.47 1.68; O 1.69 0.18 -1.61; O -1.15 -0.60 -1.98; Si -0.68 -2.17 -1.74; Si 0.99 -1.34 2.70; Si 2.22 -1.52 -1.86; Si -2.52 1.83 1.04; Si 1.25 1.05 -2.96; Si -1.01 0.57 -3.18; O -1.81 -2.76 -0.78; O 1.76 2.92 -0.02; O 0.29 -2.74 2.27"}, "hops": [{"top_eV": 3.24, "neighbours_at_the_top_Å": "O 1.78, O 2.17, O 2.31, Si 2.47, O 2.92", "next_site_eV": 1.65, "neighbours_there_Å": "O 1.70, O 2.12, O 2.60, Si 2.65, Si 2.70", "guest_moves_Å": 0.8, "film's_largest_move_Å": 3.3, "lesser_sites_passed": 2}, {"top_eV": 3.32, "neighbours_at_the_top_Å": "O 1.75, O 2.02, O 2.20, Si 2.48, Si 2.58, O 2.64", "next_site_eV": 0.82, "neighbours_there_Å": "O 1.88, O 2.12, Si 2.38", "guest_moves_Å": 2.4, "film's_largest_move_Å": 3.2, "lesser_sites_passed": 6}, {"top_eV": 1.81, "neighbours_at_the_top_Å": "O 1.88, O 2.21, O 2.27, Si 2.60", "next_site_eV": 0.85, "neighbours_there_Å": "O 1.90, O 1.96, Si 2.50, O 2.69", "guest_moves_Å": 1.4, "film's_largest_move_Å": 1.6, "lesser_sites_passed": 1}, {"top_eV": 2.74, "neighbours_at_the_top_Å": "O 1.93, O 1.95, O 2.31, Si 2.60", "next_site_eV": 1.36, "neighbours_there_Å": "O 1.90, O 1.91, O 1.93, Si 2.76", "guest_moves_Å": 3.7, "film's_largest_move_Å": 2.4, "lesser_sites_passed": 3}, {"top_eV": 3.35, "neighbours_at_the_top_Å": "O 1.93, O 2.20, O 2.31, O 2.34, O 2.37", "next_site_eV": 0.74, "neighbours_there_Å": "O 1.87, O 1.92, O 2.08, O 2.52, Si 2.53", "guest_moves_Å": 3.2, "film's_largest_move_Å": 2.4, "lesser_sites_passed": 2}, {"top_eV": 2.35, "top_is": "the highest point of a pull or a band, as no saddle converged", "neighbours_at_the_top_Å": "O 1.90, O 1.92, O 2.10, O 2.47, Si 2.49, Si 2.55", "next_site_eV": 2.04, "neighbours_there_Å": "O 1.90, O 1.91, O 1.99, O 2.49, Si 2.52, Si 2.69", "guest_moves_Å": 0.7, "film's_largest_move_Å": 1.2}], "film's_bonds_changed_at_the_end": {"broken": {"Si–O": 3}, "made": {"Si–Si": 1, "Si–O": 2}}, "lasting_change_in_the_film_eV": 0.0}}}, "doubts": ["Some of these results are doubtful; see the notes after them."], "notes_on_the_results": {"doubts": ["The highest top in cell 1 is the highest point of a pull or a band, as no saddle converged, so it's rough.", "At the highest top in cell 2, the state in r²SCAN, r²SCAN+rVV10, PBEsol, HSE06 and DD-PBE0 has a moment of about 3 μB, but the structure was found with 1."]}, "run_times": ["further relaxations at one charge, in r²SCAN at the searches' cutoff, in our DFT code, 2 runs (111 atoms): 159 to 168 s each on one H100.", "a stretch of the search for hops, in r²SCAN at the searches' cutoff, in our DFT code, 5 runs (111 atoms): 1,208 to 4,221 s each on one H100.", "searches for saddles and their ends with a learned potential, and not DFT, 4 runs (111 atoms): 525 to 554 s each on one shared H100.", "saddles from proposed paths, in r²SCAN at the searches' cutoff, in our DFT code, 2 runs (111 atoms): 349 to 544 s each on one H100.", "bands that could complete a lower chain, in r²SCAN at the searches' cutoff, in our DFT code, 2 runs (111 atoms): 164 to 235 s each on one H100.", "single points in r²SCAN, with the search for lower states, in our DFT code, 6 runs (110 to 111 atoms): 608 to 1,882 s each on 8 vCPUs (AMD EPYC 9755).", "single points in r²SCAN, then r²SCAN+rVV10, then PBEsol, with the search for lower states, in our DFT code, 6 runs (111 atoms): 290 to 422 s each on 8 vCPUs (AMD EPYC 9755).", "single points in HSE06, then DD-PBE0, with the search for lower states, in our DFT code, 6 runs (111 atoms): 29 to 51 s each on one H100.", "relaxations of the film with the guest taken out, in r²SCAN at the searches' cutoff, in our DFT code, 2 runs (110 atoms): 509 to 540 s each on 4 vCPUs (AMD EPYC 9755)."]}